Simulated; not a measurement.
{"formula": "ZrCl3", "space_group": "P6_3/mcm", "property": "relaxed structure and ground state", "method": {"name": "r²SCAN+D3", "program": "dft", "in_general": "The crystal is relaxed with density functional theory in a plane-wave PAW code, using r²SCAN+D3, with spin. That is r²SCAN, a meta-GGA functional, with the D3(BJ) correction for dispersion forces. DFT starts from a learned potential's guess (PET-MAD or PET-OMat) where that lies near the starting structure, and from the starting structure too where the guess goes far. A few collinear magnetic orders are tried wherever a moment survives, and the relaxation keeps the starting symmetry unless such an order lowers it. All this is at 0 K, for perfectly ordered crystals, without zero-point energy, spin–orbit coupling or a Hubbard U. D3 adds an attraction between pairs of atoms, whose strength goes by their elements and their numbers of neighbours. It is used with Becke–Johnson damping and without its three-body term. D4 has one, but its pair terms differ too, since they depend on charges and have other fitted numbers. In the binding between layers, chains or molecules, that difference outweighed the triples in about half of 38 crystals that we compared. For some elements the pairs' strength can change abruptly with the number of neighbours, which put steps of up to 75 meV per atom in the energies of their measured crystals as we scaled the cells. Such steps turned up with Cr, Mn, Fe, Co, Ni, Ge, Mo, Tc, Ru, Pd, In, Sn, W, Re, Tl and Pb, though seldom with some of them.", "caveats": ["This is the usual hexagonal ZrCl₃. We have no sound measured structure of a monoclinic one."]}, "structure": {"cell": {"a": 6.372, "c": 6.019}, "sites": [["Zr", "2b", 0, 0, 0], ["Cl", "6g", 0.3221, 0, 0.25]], "relaxed_in": "r²SCAN+D3", "starting_structure": "a calculated one from the Materials Project", "before_relaxation": {"space_group": "P6_3/mcm", "cell": {"a": 6.536, "c": 6.049}, "sites": [["Zr", "2b", 0, 0, 0], ["Cl", "6g", 0.3141, 0, 0.25]]}}, "values": {"volume_Å3_per_atom": 26.46, "density_g_per_cm3": 3.1, "formation_energy_eV_per_atom": -2.096, "band_gap_eV": 0.21, "least_direct_gap_eV": 0.31, "magnetic_order": "antiferromagnetic", "net_spin_moment_μB_per_formula_unit": 0.0, "largest_atomic_spin_moment_μB": 0.1}, "notes_on_the_results": {"notes": ["Relaxed ZrCl₃: space group P6_3/mcm, 8 atoms in the primitive cell, 26.46 Å³ per atom, 3.10 g/cm³", "Neighbours: Zr has 6 Cl at 2.54 Å and 2 Zr at 3.01 Å [ZrCl₆ octahedron]. Cl has 2 Zr at 2.54 Å (73° apart).", "The strongest bonds, judged by their lengths, form chains, and the shortest contact between those is Cl–Cl at 3.74 Å.", "Formation energy: −2.096 eV per atom, from ω-Zr (space group P6/mmm; r²SCAN+D3 puts this form 16 meV per atom lower than hcp Zr) and Cl₂ molecules.", "Magnetism: antiferromagnetic, with no net moment. Spins are opposed in all of the Zr–Zr pairs at 3.01 Å. The spins form alternating (001) layers, 3.0 Å apart. The moments within atomic spheres, whose radii are about 0.4 of each atom's shortest bond and so grow with it, are Zr ±0.10 μB. Pairing the atoms along its chains wasn't tried, and may give a lower state.", "This is the lowest state found from seven collinear starts. On the structure relaxed from parallel spins, rougher runs with fewer k-points give the states these energies in meV per Zr: this order, −1.9; no moments, 0. With each relaxed and with the full k-points, this state lies 1.9 meV per Zr below the state without moments.", "Band gap (r²SCAN+D3): 0.21 eV, indirect, from L to M. The least direct gap is 0.31 eV, at a point near k = (0.22, 0.15, 0.5). Here k is in the reciprocal axes of the conventional cell."]}, "run_times": {"this_calculation": ["r²SCAN+D3 single point, 8 runs: from 18 s (8 atoms, 1,250 k-points, light settings) to 3.5 min (16 atoms, 600 k-points, spin-polarised, light settings) on 4 vCPUs (Intel Xeon), summing to 10 min.", "r²SCAN+D3 single point, 3 runs (16 atoms, spin-polarised, light settings): from 69 s (900 k-points) to 90 s (864 k-points) on 16 vCPUs (Intel Xeon), summing to 3.9 min.", "r²SCAN+D3 relaxation, 2 runs (8 atoms): 63 s (1,728 k-points, 7 steps) and 3.5 min (3,072 k-points, 2 steps) on 4 vCPUs (Intel Xeon).", "r²SCAN+D3 relaxation (8 atoms, 1,728 k-points, spin-polarised, 5 steps): 58 s on 16 vCPUs (Intel Xeon).", "r²SCAN+D3 single point with band energies (8 atoms, 1,728 k-points, bands at 532 k-points, spin-polarised): 66 s on 16 vCPUs (Intel Xeon).", "r²SCAN+D3 single point with band energies (8 atoms, 1,728 k-points, bands at 58 k-points, spin-polarised): 1.8 min on 4 vCPUs (Intel Xeon).", "s-dftd3, D3 dispersion energies at several volumes (8 atoms): 1 s on 4 vCPUs (AMD EPYC).", "Together these used 2.7 vCPU-hours."]}}